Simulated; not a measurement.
{"property": "capture of carriers at a defect's level", "host": "monoclinic ZrO₂", "formula": "ZrO2", "space_group": "P2_1/c", "defect": "an interstitial C", "symbol": "C_i", "level": "(+2/+1)", "series": ["Capture at the levels of C_i in monoclinic ZrO₂", "Capture at the (+2/+1) level of C_i in monoclinic ZrO₂, alone and with a neighbouring defect", "Capture at the (+2/+1) level of interstitials in monoclinic ZrO₂", "Capture at the (+2/+1) level of interstitial C, in several hosts"], "method": "Every value is calculated by DFT, and not measured, in our plane-wave PAW DFT code. Each is under its method's name: the screened hybrid HSE06; DD-r²SCAN, which is r²SCAN with a share of 1/ε∞ = 0.206 of unscreened exact exchange; the middle-range hybrid HISS; or plain r²SCAN, whose gap is too narrow. The cell has 144 sites, on r²SCAN's lattice, with one mean-value k-point and smooth cutoffs centred on 510 eV (HSE06 and HISS) and 540 eV (DD-r²SCAN and r²SCAN). Each charge's start came from a search of many sites, shapes and spins in r²SCAN and HSE06. HSE06 relaxed those starts. To find two states that a downhill path joins, one charge's structure is then given the other charge and relaxed. Each method relaxed both states at those spins, and followed each along the line through the minima, with closed shells kept unpolarised. Lower electronic states were searched for at both minima's structures, and not at the other points. The points take a looser SCF tolerance than the default, which moved a test's energy by under 0.2 meV. Where the carrier leaves its orbital on the defect, the difference of the two curves is extended as a straight line. Levels have Kumagai and Oba's correction (Phys. Rev. B 89, 195205), and count from that method's own band edges. The ions beyond the cell are added, as a second vibration that a point charge displaces, to the relaxation energies, Huang–Rhys factors, light, barriers and cross-sections. Cross-sections follow Alkauskas, Yan and Van de Walle (Phys. Rev. B 90, 075202), on each method's anharmonic curves. All take HSE06's electron–phonon coupling with the bands within 26 meV of the edge, uncorrected for the cell's charge, and a point charge's Sommerfeld factor at HSE06's harmonic mean mass. That analysis is by our own code. There is no spin–orbit coupling, dispersion term, vibrational entropy or narrowing of the gap by vibrations.", "lab_check": {"result": "This kind missed most of the marks that were set before it was compared with measurements. Only its levels passed. The figures are HSE06's, mostly for Si, Ge and GaN, and no gate oxide or silicon nitride was checked.", "levels": "Passed in HSE06 and DD-r²SCAN, and missed in the other two. 55 of 57 were found, and missed by 0.13 eV on average (10% of the gap), and by up to 0.67. DD-r²SCAN's missed by 0.13, HISS's by 0.18 and r²SCAN's by 0.28. Differences within a host missed by 0.14 eV, which is 90% of their mean size, though those over 0.2 eV had the right sign in 93% of pairs. The only three in oxides (Ga₂O₃ and ZnO) were all about 0.4 eV too shallow (34 to 71% of their depth). HSE06's gaps of GaN and AlN are 8% too narrow, and the other hybrids' 5 to 16% too wide. Oxides' gaps may be further off.", "relaxation_energies": "Missed. 20 were too large by 0.17 eV on average (53% of the measured mean), as an offset and not a factor, and the other hybrids' were larger still. In GaN about 0.07 eV of that comes from how the measured ones are defined. Changes within a host were good to 28%, and those over 0.1 eV had the right sign in 96% of pairs. Ten phonon energies were 37% too low, largely as they leave out the ions beyond the cell.", "light": "Missed. All 16 energies were too low, by 0.45 eV on average (17%; DD-r²SCAN's missed by 12% and HISS's by 11%) and by up to 1.3 in ZnO, though changes over 0.2 eV within a host all had the right sign. Ten widths in GaN were within 11% on average, but their order was unreliable.", "cross_sections": "Missed badly. 30 of 44 got a value. The 16 that release under three times their relaxation energy were off by a median factor of 10, and by up to 10⁵. The other 14 were off by a median factor of about 6,000, and by up to 10¹⁰ or more, nearly all too low, as were all 7 at attractive centres.", "barriers": "Missed. The cross-sections' own had a value for only 11, which missed by 0.02 eV on average, or as much as their size. Of the 16 classical barriers on the curves, 8 were under 0.1 eV, and the rest were 0.12 to 2.3 eV. So a high barrier or a small cross-section here doesn't show that the real capture is slow."}, "known_error": "A random sample, of 69 levels of 25 defects, was repeated in HSE06 in a cell about twice as large, at one k-point. In gaps over 2 eV the levels moved by 0.3% of the gap on average, the relaxation energies by 1.5% of their mean and the barriers by 5% of theirs. In narrower gaps those were 1.3%, 7% and 27%, the last mostly in a few cases. Cross-sections typically moved under twofold, but at worst by over 10⁵ (in Ge). By the later, fuller set of those repeats, about one in nine distances between the minima, and one in seven Huang–Rhys factors, moved by 10% or more. Searching 26 crossings in all coordinates changed their barriers by about 20% of their mean, and lowered 5 by over 0.1 eV. In a small cell, VASP's HSE06 repeated 172 sums of the two relaxation energies to 0.3% of their mean in the wider gaps, and to 0.5% in the narrower. In one more it ended in another electronic state, and was 55% higher. A barrier that rests on an extended curve is rough. Searching 47 defects again, with three times the random moves, found a state that was over 0.1 eV lower at 5 of their 154 stable charges (3%), all in oxides.", "definitions": "Q is the mass-weighted distance along the straight line from the higher charge's minimum (x = 0) to the lower's (x = 1). A charge's relaxation energy is its energy at the other's structure above its own minimum. Its phonon energy is from the cell's curvature along Q about that minimum, and its Huang–Rhys factor counts the phonons in its relaxation. A barrier on the curves is the least classical energy at which the two states meet, with the carrier at its band's edge. Tunnelling or a crossing off the line can make a real activation energy far lower, and a repulsive centre's field adds to it. Marcus's is (released − λ)²/4λ, for the mean relaxation energy λ, where the two are within twofold. A capture is inverted if it releases more than the final charge's relaxation energy. Light's energies are vertical ones, between the level and that band's edge. They're given where they lie in the gap and both charges keep the carrier on the defect, and don't show that it glows. A width is at half height, for a Gaussian. It takes one vibration along the line for all those in the cell, and so is narrower than they would give wherever soft and stiff ones both take part. A cross-section is for direct capture by many phonons alone, into one final structure, and is the coefficient over √(3kT/m), with the density-of-states mass. It leaves out capture through excited or hydrogen-like states, other vibrations, Auger capture and light, so a real one can be far larger. The carrier is taken to be in its band, though many oxides trap holes by themselves. A host's atom between the sites, with an empty site beside it, has sometimes just swung aside by about 1 Å, with its bonds whole. A small v is a vacancy.", "notes_with_values_in_HSE06_unless_they_name_another_method": ["In this host HSE06 traps a hole with no defect, about 0.18 eV from its band's edge. So a defect binds one only by as much as its level is deeper than that."], "band_gap_eV": {"HSE06": 5.29, "DD-r²SCAN": 6.01, "HISS": 6.14, "r²SCAN": 4.15}, "level_above_valence_band_eV": {"HSE06": 3.71, "DD-r²SCAN": 3.99, "HISS": 4.28, "r²SCAN": 2.84}, "distance_between_the_minima_u½Å": {"HSE06": 2.24, "DD-r²SCAN": 2.2, "HISS": 2.2, "r²SCAN": 2.16}, "longest_move_of_an_atom_Å": {"HSE06": 0.17, "DD-r²SCAN": 0.17, "HISS": 0.17, "r²SCAN": 0.17}, "part_of_each_relaxation_energy_from_ions_beyond_the_cell_eV": 0.27, "states": [{"charge": 2, "net_spin_μB": 0, "structure_in_HSE06": "One C lies between the sites, with 2 O at 1.30 to 1.31 Å and 2 Zr at 2.37 to 2.63 Å.", "relaxation_energy_eV": {"HSE06": 1.63, "DD-r²SCAN": 1.68, "HISS": 1.76, "r²SCAN": 1.51}, "phonon_energy_meV": {"HSE06": 46, "DD-r²SCAN": 48, "HISS": 49, "r²SCAN": 46}, "Huang_Rhys_factor": {"HSE06": 33.0, "DD-r²SCAN": 33.0, "HISS": 34.0, "r²SCAN": 30.0}}, {"charge": 1, "net_spin_μB": 1, "structure_in_HSE06": "One C lies between the sites, with 2 O at 1.40 Å and 2 Zr at 2.34 to 2.39 Å.", "relaxation_energy_eV": {"HSE06": 1.24, "DD-r²SCAN": 1.31, "HISS": 1.39, "r²SCAN": 1.11}, "phonon_energy_meV": {"HSE06": 47, "DD-r²SCAN": 48, "HISS": 50, "r²SCAN": 46}, "Huang_Rhys_factor": {"HSE06": 24.0, "DD-r²SCAN": 25.0, "HISS": 26.0, "r²SCAN": 21.0}}], "electron_capture": {"reaction": "C_i(+2) + e⁻ → C_i(+1)", "centre": "attractive", "energy_released_eV": {"HSE06": 1.58, "DD-r²SCAN": 2.02, "HISS": 1.86, "r²SCAN": 1.32}, "barrier_rests_on_an_extended_curve_in": "HSE06 and r²SCAN", "barrier_on_the_curves_eV": {"HSE06": 0.04, "HISS": 0.08, "r²SCAN": 0.02}, "Marcus's_barrier_eV": {"HSE06": 0.0, "DD-r²SCAN": 0.04, "HISS": 0.01, "r²SCAN": 0.0}, "emitted_light_eV": {"HSE06": 0.34, "DD-r²SCAN": 0.7, "HISS": 0.47, "r²SCAN": 0.21}, "its_width_at_0_K_eV": {"DD-r²SCAN": 0.52}, "absorbed_light_that_frees_the_carrier_eV": {"HSE06": 3.21, "DD-r²SCAN": 3.7, "HISS": 3.62, "r²SCAN": 2.83}, "doubts_on_the_cross_section": "The coupling along the line is very weak, as it is where symmetry forbids it, so other vibrations, or a band just past the edge, may carry the capture. With the coupling at C_i(+2) instead, HSE06 gives 1.9e-17 cm². An attractive centre often captures much faster through its hydrogen-like states.", "direct_multiphonon_cross_section_at_300_K_cm²": {"HSE06": 1.7e-15, "DD-r²SCAN": 8.7e-17, "HISS": 8.2e-16, "r²SCAN": 2.8e-15}, "its_range_among_the_hybrids_in_decades": 1.3, "in_HSE06": {"coupling_eV_per_u½Å": 0.0032, "coupling_taken_at": "C_i(+1)", "Sommerfeld_factor_at_300_K": 19.0, "coefficient_at_300_K_cm³_per_s": 1.1e-08, "cross_section_cm²": {"150 K": 3e-15, "450 K": 1.3e-15}, "its_activation_energy_near_300_K_eV": -0.02}}, "hole_capture": {"reaction": "C_i(+1) + h⁺ → C_i(+2)", "centre": "repulsive", "energy_released_eV": {"HSE06": 3.71, "DD-r²SCAN": 3.99, "HISS": 4.28, "r²SCAN": 2.84}, "Marcus's_barrier_eV": {"HSE06": 0.9, "DD-r²SCAN": 1.04, "HISS": 1.15, "r²SCAN": 0.45}, "emitted_light_eV": {"HSE06": 2.08, "DD-r²SCAN": 2.31, "HISS": 2.51, "r²SCAN": 1.33}, "its_width_at_0_K_eV": {"HSE06": 0.71, "DD-r²SCAN": 0.73, "HISS": 0.76, "r²SCAN": 0.68}, "absorbed_light_that_frees_the_carrier_eV": {"HSE06": 4.95, "DD-r²SCAN": 5.31, "HISS": 5.67, "r²SCAN": 3.94}, "doubts_on_the_cross_section": "With the coupling at C_i(+1) instead, HSE06 gives 1.7e-24 cm².", "direct_multiphonon_cross_section_at_300_K_cm²": {"HSE06": 7e-23, "DD-r²SCAN": 5.2e-24, "HISS": 1.1e-24, "r²SCAN": 1.4e-19}, "its_range_among_the_hybrids_in_decades": 1.8, "in_HSE06": {"coupling_eV_per_u½Å": 0.048, "coupling_taken_at": "C_i(+2)", "Sommerfeld_factor_at_300_K": 0.0033, "coefficient_at_300_K_cm³_per_s": 4.5e-16, "cross_section_cm²": {"150 K": 1.6e-24, "450 K": 1.5e-21}, "its_activation_energy_near_300_K_eV": 0.18}}, "agreement_between_methods": {"the_level_lies": {"in the gap's upper half": "HSE06, DD-r²SCAN, HISS and r²SCAN"}, "the_lower_barrier_on_the_curves_is": {"the electron's": "HSE06, DD-r²SCAN, HISS and r²SCAN"}, "the_electron's_capture_is": {"inverted": "HSE06, DD-r²SCAN, HISS and r²SCAN"}, "the_hole's_capture_is": {"inverted": "HSE06, DD-r²SCAN, HISS and r²SCAN"}, "range_of_λ_among_the_hybrids_as_percent_of_its_mean": 9}, "atoms_in_HSE06": {"orbital_that_takes_the_carrier": "By Löwdin's projections at x = 0.5 and one k-point, which can make like atoms differ, it has 47% on C1 (mostly p), 14% on Zr2 (mostly d), 8% on O1 (mostly p) and 8% on O2 (mostly p), and 1% on the half of the atoms that is furthest from the defect.", "bonds_and_near_distances_that_change_most_Å_from_+2_to_+1": ["Zr2–C1 2.635 → 2.392", "Zr4–O1 2.527 → 2.349", "Zr3–O2 2.340 → 2.188", "O1–C1 1.298 → 1.397", "O1–Zr2 2.277 → 2.181", "O2–C1 1.313 → 1.398"], "columns": "atom | place at x = 0, in Å from the defect's middle | move to x = 1, in Å | moments at x = 0 and 1, in μB | Bader charges likewise", "nearest_atoms": ["C1 | 0.00 0.00 0.00 | 0.16 0.01 0.06 | 0.00 0.44 | 1.22 0.61", "O1 | 0.29 0.86 -0.92 | -0.04 -0.03 -0.14 | 0.00 0.10 | -1.34 -1.31", "O2 | 0.65 -1.12 -0.20 | -0.03 -0.15 -0.08 | 0.00 0.11 | -1.34 -1.31", "Zr1 | -1.24 0.38 1.98 | 0.06 -0.01 -0.03 | 0.00 0.01 | 2.69 2.68", "O3 | -2.07 -1.17 0.64 | 0.01 0.01 0.00 | 0.00 0.02 | -1.37 -1.37", "O4 | -0.18 2.10 1.43 | -0.02 0.04 -0.01 | 0.00 0.01 | -1.32 -1.32", "O5 | 0.44 -0.77 2.40 | -0.03 -0.08 0.05 | 0.00 0.01 | -1.32 -1.32", "Zr2 | 2.38 -0.01 -1.12 | -0.11 0.03 0.07 | 0.00 0.15 | 2.69 2.64", "O6 | -1.52 -1.16 -1.98 | -0.04 -0.01 -0.02 | 0.00 0.00 | -1.39 -1.39", "Zr3 | -1.01 -2.73 -0.59 | 0.02 0.02 -0.01 | 0.00 0.03 | 2.71 2.72", "Zr4 | -0.46 0.35 -3.28 | 0.01 0.01 0.03 | 0.00 0.02 | 2.73 2.73"]}, "curves_in_HSE06": {"columns": "x | Q in u½Å | the cell's energy in eV above its own minimum, of C_i(+2) | of C_i(+1). Brackets mark a point that the curve leaves out, as one charge's electrons are changing their state there or before it, and a dash one that wasn't obtained.", "points": ["-1.50 | -3.34 | 2.603 | –", "-1.09 | -2.43 | 1.393 | –", "-0.70 | -1.56 | 0.589 | –", "-0.33 | -0.73 | 0.132 | (1.413)", "0.00 | 0.00 | 0.000 | 0.971", "0.25 | 0.56 | 0.081 | 0.607", "0.50 | 1.12 | 0.331 | 0.293", "0.75 | 1.68 | 0.757 | 0.078", "1.00 | 2.24 | 1.361 | 0.000", "1.34 | 3.00 | 2.460 | 0.159", "1.66 | 3.70 | 3.742 | 0.611", "1.98 | 4.43 | 5.270 | 1.404", "2.33 | 5.20 | (6.930) | 2.600"]}, "host_crystal": {"primitive_cell_Å": ["5.1534 0.0000 -0.0098", "0.0000 5.2249 0.0000", "-0.8617 0.0000 5.2606"], "supercell_matrix": [[-1, -2, -1], [1, -2, 1], [-2, 1, 1]], "nearest_image_Å": 12.5, "means_over_directions_in_r²SCAN": {"optical_permittivity": 4.86, "static_permittivity": 20.1, "mean_longitudinal_optical_phonon_meV": 87}, "masses_of_one_band_and_valley_in_HSE06": {"electron": {"density_of_states": 3.1, "harmonic_mean": 1.4}, "hole": {"density_of_states": 3.3, "harmonic_mean": 2.6}}}, "notes_on_the_results": {"notes_with_values_in_HSE06_unless_they_name_another_method": ["C_i(+1) is never the lowest charge (a negative U), by at least 0.08 eV: +2 and -2 are equal at 3.62 eV from the valence band's edge."]}, "run_times": ["HSE06 relaxation and search for lower electronic states in our DFT code, 3 runs (145 atoms): 23 to 27 s each on one H100.", "HSE06 in our DFT code: both charges' relaxations, the points of both curves, and the searches for lower electronic states (145 atoms): 155 s on one H100.", "HSE06 relaxation of the perfect supercell, and band edges in the primitive cell, in our DFT code (144 atoms): 16 s on one H200.", "HSE06 electron–phonon couplings with the band edges in our DFT code (145 atoms): 128 s on one H100.", "DD-r²SCAN in our DFT code: both charges' relaxations, the points of both curves, and the searches for lower electronic states (145 atoms): 203 s on one H100.", "DD-r²SCAN relaxation of the perfect supercell, and band edges in the primitive cell, in our DFT code (144 atoms): 24 s on one H200.", "HISS in our DFT code: both charges' relaxations, the points of both curves, and the searches for lower electronic states (145 atoms): 214 s on one H100.", "HISS relaxation of the perfect supercell, and band edges in the primitive cell, in our DFT code (144 atoms): 33 s on one H200.", "r²SCAN in our DFT code: both charges' relaxations, the points of both curves, and the searches for lower electronic states (145 atoms): 793 s on 32 vCPUs (AMD EPYC 9755).", "r²SCAN relaxation of the perfect supercell, and band edges in the primitive cell, in our DFT code (144 atoms): 12 s on 32 vCPUs (AMD EPYC)."]}